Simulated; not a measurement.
{"formula": "ScMgPd2", "space_group": "Fm-3m", "property": "optical response and colour of a metal", "method": {"name": "r²SCAN", "program": "dft", "known_error": "In our tests on 21 metals, its reflectance near 633 nm missed the measured one by 4 percentage points in the median, but by 19 to 28 in copper, TiN and AuAl₂, and in an earlier test by 38 in VN."}, "notes": ["The spectrum is that of independent particles, without local fields or spin–orbit coupling. The free electrons' damping isn't calculated, but taken as 0.1 eV. The transitions between bands are smeared by 0.1 eV, and their lifetimes, which would smooth peaks and dips, are left out.", "A reflectance is a flat surface's at normal incidence, and the colour is that of its mirror reflection in daylight. They and ε are means over polarisations. The film is free-standing and has that mean ε, and the sunlight is AM1.5G. The sphere is far smaller than the wavelength, and a value for a range is a mean over photon energy. The dip is the lowest clear local minimum from 390 to 750 nm, and its place is only rough.", "The lowest plasmon is taken as the first energy at which ε₁ rises through zero with an ε₂ under 2, or under 5 if that zero is sharp. The strongest peak of energy loss can lie far higher. Over 8 eV ε₁ often grazes zero, so the plasmon can be many eV wide, and another zero could have counted. Its energy hasn't been tested against measurement."], "values": {"unscreened_plasma_energy_of_free_electrons_eV": 6.7, "lowest_plasmon_eV": 11.03, "interband_onset_eV": null, "reflectance_percent": {"450 nm": 39, "550 nm": 46, "633 nm": 48, "650 nm": 46}, "permittivity_at_633_nm": {"ε1": -2.7, "ε2": 9.0}, "dip_in_reflectance": {"wavelength_nm": 400, "reflectance_percent": 33}, "interband_ε2": {"0.5 eV": 46, "0.75 eV": 12, "1 eV": 5.0, "1.25 eV": 2.6, "1.5 eV": 1.9, "2 eV": 8.8, "3 eV": 6.9, "5 eV": 9.2}, "plasmonic_quality_−ε1/ε2_at_633_nm": 0.29, "colour_CIELAB": {"L*": 74, "a*": 2, "b*": 9, "C*": 9}, "sunlight_absorbed_by_an_opaque_piece_percent": 32, "daylight_through_a_10_nm_film_percent": 46, "absorption_of_a_small_sphere_in_water_um2_per_um3": {"400 to 700 nm": 30, "700 to 1350 nm": 6.0}, "mean_interband_ε2_from_800_to_2500_nm": 9.5}, "structure": {"cell": {"a": 6.461}, "sites": [["Sc", "4a", 0, 0, 0], ["Mg", "4b", 0.5, 0.5, 0.5], ["Pd", "8c", 0.25, 0.25, 0.25]], "relaxed_in": "r²SCAN", "starting_structure": "a calculated one from the Alexandria database"}, "ground_state": {"method": "r²SCAN", "program": "dft", "energy_above_hull_meV_per_atom": 0, "magnetic_order": "none"}, "notes_on_the_results": {"notes": ["The mean ε₁ first rises through zero at 2.84 eV, but with an ε₂ of 7.3 that is too damped to count as a plasmon. The lowest zero that is sharp, or has little loss, is the plasmon at 11.03 eV.", "Up to 8 eV, the mean ε₂ of the transitions between bands has local peaks of 9.5 at 3.4 eV and 10 at 5.1 eV. It is already over 1 at 0.3 eV, the lowest energy that is looked at, so no onset is given. A clear window, in which it stays under 1 just above the plasmon, is looked for only where the plasmon lies under 5 eV.", "Between 0.5 and 5 eV, a small sphere of it in water absorbs with its most prominent peak at 1.77 eV, where its cross-section for each volume is 40 μm² per μm³ and ε is −4.7 + 4.5i. The sphere's plasmon needs ε₁ near −3.5 and a small ε₂."]}, "run_times": {"this_property": ["r²SCAN single point with independent-particle optics (4 atoms, 1,024 k-points, 66 bands, k·p interpolation between the k-points): 20 s on 4 vCPUs (AMD EPYC)."]}}